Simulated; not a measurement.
{"formula": "MgAg4Ga4", "space_group": "C2/m", "property": "optical response and colour of a metal", "method": {"name": "r²SCAN", "program": "dft", "known_error": "In our tests on 21 metals, its reflectance near 633 nm missed the measured one by 4 percentage points in the median, but by 19 to 28 in copper, TiN and AuAl₂, and in an earlier test by 38 in VN."}, "notes": ["The spectrum is that of independent particles, without local fields or spin–orbit coupling. The free electrons' damping isn't calculated, but taken as 0.1 eV. The transitions between bands are smeared by 0.1 eV, and their lifetimes, which would smooth peaks and dips, are left out.", "A reflectance is a flat surface's at normal incidence, and the colour is that of its mirror reflection in daylight. They and ε are means over polarisations. The film is free-standing and has that mean ε, and the sunlight is AM1.5G. The sphere is far smaller than the wavelength, and a value for a range is a mean over photon energy.", "r²SCAN puts the filled d bands of Ag too high, so any transitions from them begin too low, in a true metal by some tenths of an eV.", "The lowest plasmon is taken as the first energy at which ε₁ rises through zero with an ε₂ under 2, or under 5 if that zero is sharp. The strongest peak of energy loss can lie far higher. Over 8 eV ε₁ often grazes zero, so the plasmon can be many eV wide, and another zero could have counted. Its energy hasn't been tested against measurement."], "structure": {"cell": {"a": 9.088, "b": 4.127, "c": 8.592, "beta": 95.82}, "sites": [["Mg", "2a", 0, 0, 0], ["Ag", "4i", 0.0812, 0, 0.6608], ["Ag", "4i", 0.3182, 0, 0.1049], ["Ga", "4i", 0.213, 0, 0.3947], ["Ga", "4i", 0.3842, 0, 0.7875]], "relaxed_in": "r²SCAN", "starting_structure": "a calculated one from the Alexandria database"}, "values": {"unscreened_plasma_energy_of_free_electrons_eV": 6.72, "least_unscreened_plasma_energy_over_polarisations_eV": 6.5, "polarisation_of_plasmon_and_onset": "none, as they are those of the mean ε", "lowest_plasmon_eV": 11.52, "interband_onset_eV": null, "reflectance_percent": {"450 nm": 70, "550 nm": 75, "633 nm": 78, "650 nm": 79}, "permittivity_at_633_nm": {"ε1": -22, "ε2": 16}, "interband_ε2": {"0.5 eV": 113, "0.75 eV": 71, "1 eV": 56, "1.25 eV": 42, "1.5 eV": 27, "2 eV": 15, "3 eV": 9.4, "5 eV": 3.4}, "plasmonic_quality_−ε1/ε2_at_633_nm": 1.3, "colour_CIELAB": {"L*": 89, "a*": 1, "b*": 4, "C*": 4}, "sunlight_absorbed_by_an_opaque_piece_percent": 21, "daylight_through_a_10_nm_film_percent": 23, "width_of_hyperbolic_range_eV": 0.0, "absorption_of_a_small_sphere_in_water_um2_per_um3": {"400 to 700 nm": 12, "700 to 1350 nm": 2.1}, "mean_interband_ε2_from_800_to_2500_nm": 58}, "ground_state": {"method": "r²SCAN", "program": "dft", "energy_above_hull_meV_per_atom": 76, "magnetic_order": "none"}, "notes_on_the_results": {"notes": ["The free electrons' plasma energy is 6.72 eV (7.0 along b, 6.7 at 38° from c and 6.5 at 32° from a). With the transitions between bands, the lowest plasmon lies at 11.52 eV, where the mean ε₁ rises through zero and ε₂, with the free electrons' part, is 1.1.", "The mean ε₂ of the transitions between bands is already over 1 at 0.3 eV, the lowest energy that is looked at, so no onset is given. A clear window, in which it stays under 1 just above the plasmon, is looked for only where the plasmon lies under 5 eV.", "At 633 nm, depending on the polarisation, the reflectance runs from 75 to 82%, a contrast of 7 points.", "The absorption of a small sphere of it in water has no strong, clear peak between 0.5 and 5 eV, but rises to 164 μm² per μm³ by 5 eV. The sphere's plasmon needs ε₁ near −3.5 and a small ε₂."]}, "run_times": {"this_property": ["r²SCAN single point with independent-particle optics (9 atoms, 384 k-points, 192-point k-mesh for the optics, 119 bands, k·p interpolation between the k-points): 61 s on 4 vCPUs (AMD EPYC)."]}}